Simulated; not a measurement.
{"material": "amorphous SiO₂/largely crystalline HfO₂ with an oxide layer of 50% B and 50% Pa, at 3.6×10¹⁴ cations/cm²", "family": "thinner and thicker dipole layers between amorphous silica and largely crystalline hafnia", "design": {"dopant": "Pa", "codopant": "B", "share": 50, "cations": 4}, "added_cations_1e14_per_cm2": {"B": 1.81, "Pa": 1.81}, "method": "Learned potentials made this structure. NEP89 quenched the two films, and PET-MAD relaxed them, and then, with every mass set to 25 u, melted the middle of the stack at 5000 K, held it at 3200 K for 4.5 ps, cooled it to 1400 K in 9 ps and then to 100 K, and relaxed it. r²SCAN at 500 eV (PAW, Γ point, dipole correction) then relaxed it for up to 12 steps, towards 0.12 eV/Å. Atoms tagged 0 stayed where the potentials put them, and those tagged 2 moved as one body. The undoped stacks' and crystalline oxides' values were calculated beforehand in the DFT code, with the same PAW files. A threshold shift is the vacuum step of a blank, which is the same stack with a layer of HfO₂, less this stack's. The blank's layer has as many cations as this one. What HSE06 adds to the blank is taken from a blank with eight. No cell was tested for whether bonds still join the silica to the hafnia.", "check_against_measurements": "At this dose the method failed its check. With La, Al and Y, mean shifts from the blank were 0.165 V off, where predicting no shift gives 0.166, though the three came out in the measured order. From the stack with no layer, which wasn't the check's zero, they were 0.05 V off. The measured values were interpolated or scaled from other doses, and the other elements and quantities are unchecked at this one. No measured shift was compared for B. No measured shift was compared for Pa.", "limits": "There is no silicon channel, gate metal or fixed charge, and the layer was put at the interface by hand. The potentials have no explicit long-range electrostatics. PET-MAD's energies favour large dipoles more than r²SCAN's do, so it probably exaggerates differences between layers. The slab's free faces can set its gap. The melt's height is fixed by an assumed volume for each oxide, which the added thickness mostly repeats.", "note": "This is one small glass. Its step scatters from glass to glass by 0.6 to 1.2 V, depending on the layer, so only the mean of many is a prediction. A state's shares are as the DFT code divides it among the atoms, and another division would give other shares.", "zero_of_the_shifts": "The blank only adds HfO₂ to HfO₂, which should shift nothing, yet its vacuum step lies 0.21 ± 0.05 V from that of the stack with no layer, for an unknown cause. So the zero of these shifts is unsure by about that much, and those from the blank were mostly more negative than the measured ones.", "threshold_shift_of_all_cells_V": {"mean": -0.231, "standard_error": 0.065, "cells": 126, "mean_from_the_stack_with_no_layer": -0.014}, "r2SCAN": {"vacuum_step_hafnia_less_silica_eV": -0.355, "slab_gap_eV": 3.022, "highest_filled_state_shares": {"O": 0.92, "Si": 0.0, "Hf": 0.06, "Pa": 0.02, "B": 0.0}, "lowest_empty_state_shares": {"O": 0.14, "Si": 0.0, "Hf": 0.02, "Pa": 0.84, "B": 0.0}, "threshold_shift_V": -0.322, "largest_force_left_eV_per_angstrom": 0.082, "dopants": {"B": {"effective_coordination_number": 2.94, "oxygen_bond_angstrom": 1.37, "share_of_its_oxygens_on_Si": 0.5, "share_of_its_oxygens_on_Hf": 0.83}, "Pa": {"effective_coordination_number": 3.59, "oxygen_bond_angstrom": 2.058, "share_of_its_oxygens_on_Si": 0.14, "share_of_its_oxygens_on_Hf": 0.57}}, "Si_O_Si_bridges": 41, "oxygens_on_one_Si": 14, "O_O_bonds": 0}, "structure_from_the_learned_potentials": {"cell_angstrom": [10.5, 10.5, 28.0], "elements": "O Si O Si O O O O O O Si O Si O O O O Si O Si O O O Si O O Si O O O O Si Si Si O O Si O Si O O O O O O O Si Si Si O Si O Si Si O Si O O O O Si O Si Si O O O O O O Si O O Hf O O O O O O O Hf O O Hf O O Hf Hf Hf Hf O O O O O Hf O O O O O Hf O Hf Hf Hf O Hf O Hf Hf O O O Hf O Hf Hf O O O O Hf O O O O O O Hf O O Hf O O Hf O O Hf Hf O O O Pa O Pa O O B O O O O B O", "tags": "100011000101101101011011100110011111000111001110001001111000010000000100112112122211122211122211212112212121122112112112212212222112221121122211111111111111", "positions_angstrom": [[0.785, 3.192, 10.399], [8.499, 0.38, 6.474], [6.005, 5.307, 8.067], [9.253, 5.872, 7.009], [5.976, 2.547, 11.7], [7.117, 3.679, 9.692], [2.183, 1.842, 8.255], [8.112, 10.235, 7.917], [0.698, 2.908, 6.335], [6.391, 9.116, 9.665], [9.8, 2.844, 7.182], [9.424, 5.09, 10.211], [0.988, 1.855, 9.402], [5.594, 0.103, 7.448], [3.307, 3.26, 12.152], [10.21, 0.221, 12.529], [1.512, 9.627, 7.924], [7.068, 8.494, 11.016], [10.091, 1.973, 8.518], [9.283, 6.669, 9.862], [4.593, 4.119, 10.07], [7.318, 10.379, 5.462], [6.826, 1.09, 9.714], [4.77, 3.645, 11.62], [7.978, 9.608, 11.788], [7.854, 5.862, 6.177], [1.434, 7.113, 6.16], [1.483, 8.904, 11.993], [2.68, 8.204, 9.885], [1.994, 0.681, 5.895], [9.397, 4.352, 7.548], [1.535, 7.682, 10.937], [1.211, 0.013, 11.954], [1.052, 4.133, 17.877], [5.259, 4.848, 12.675], [6.057, 7.91, 12.171], [5.011, 2.874, 6.259], [5.503, 6.865, 5.959], [4.252, 7.87, 5.967], [7.976, 7.228, 10.614], [1.896, 6.2, 11.437], [1.19, 0.612, 10.411], [9.069, 6.907, 8.273], [4.816, 9.271, 5.251], [0.047, 7.569, 10.293], [5.245, 6.467, 14.321], [7.206, 2.358, 10.61], [2.5, 8.381, 8.315], [2.096, 2.129, 6.651], [8.59, 2.023, 6.452], [6.45, 7.426, 13.681], [5.71, 4.23, 5.678], [5.738, 3.947, 8.943], [9.82, 3.744, 11.018], [8.724, 2.526, 11.151], [8.947, 9.908, 13.051], [10.261, 4.19, 12.488], [1.685, 7.072, 7.78], [0.053, 6.23, 6.041], [9.991, 10.393, 6.168], [1.025, 9.971, 6.394], [2.385, 3.603, 17.119], [6.66, 10.376, 8.63], [6.28, 5.552, 6.466], [3.852, 8.416, 7.434], [5.303, 1.534, 5.377], [3.381, 3.003, 6.225], [5.571, 2.79, 7.804], [1.128, 8.597, 5.565], [4.88, 0.791, 14.322], [5.718, 0.02, 5.825], [2.946, 6.941, 5.474], [7.108, 1.013, 16.048], [6.632, 4.467, 14.779], [6.472, 9.309, 20.929], [4.819, 2.113, 17.746], [10.402, 2.994, 17.955], [6.469, 4.062, 20.93], [2.489, 0.883, 16.142], [8.222, 3.736, 22.741], [8.222, 8.988, 22.742], [4.72, 5.177, 21.224], [7.979, 2.364, 18.2], [1.312, 5.117, 19.109], [6.489, 0.976, 18.058], [9.97, 9.311, 20.926], [1.228, 1.294, 22.689], [8.22, 10.425, 21.216], [1.703, 4.568, 12.515], [2.058, 5.17, 15.478], [9.403, 6.588, 14.758], [9.974, 1.336, 20.735], [4.722, 1.294, 22.688], [2.968, 4.064, 20.931], [8.67, 5.263, 18.868], [1.09, 0.274, 19.012], [4.722, 10.424, 21.217], [4.391, 5.051, 19.049], [1.219, 3.734, 22.749], [8.081, 0.058, 19.168], [3.122, 8.843, 17.47], [6.471, 6.587, 20.739], [2.97, 7.84, 22.32], [9.184, 7.564, 16.47], [2.97, 2.587, 22.316], [4.515, 4.091, 17.38], [9.971, 2.59, 22.317], [1.801, 3.508, 14.368], [9.76, 1.04, 18.52], [1.216, 8.987, 22.743], [1.221, 5.175, 21.223], [9.924, 6.941, 18.555], [7.253, 2.665, 14.308], [2.973, 1.34, 20.729], [3.356, 5.949, 16.769], [3.052, 6.911, 18.573], [4.716, 3.734, 22.744], [6.488, 8.474, 19.024], [8.181, 9.457, 15.94], [9.974, 4.059, 20.93], [8.214, 1.297, 22.686], [1.184, 7.723, 18.685], [1.227, 6.547, 22.693], [1.219, 10.427, 21.215], [8.361, 7.939, 19.019], [2.975, 6.59, 20.736], [2.969, 9.315, 20.934], [9.97, 6.586, 20.739], [8.222, 6.546, 22.694], [6.524, 4.424, 16.826], [8.521, 4.07, 17.394], [6.469, 1.337, 20.73], [4.722, 8.984, 22.742], [6.472, 7.838, 22.321], [2.233, 0.772, 12.898], [0.726, 6.06, 14.233], [9.971, 7.842, 22.318], [6.692, 9.46, 17.294], [4.86, 7.555, 18.824], [6.469, 2.589, 22.314], [8.223, 5.176, 21.221], [4.721, 6.544, 22.698], [5.046, 10.3, 19.077], [0.383, 5.236, 16.805], [3.378, 1.868, 14.388], [6.78, 8.542, 14.729], [3.024, 0.208, 17.976], [8.603, 4.8, 15.475], [9.307, 8.617, 13.994], [7.438, 1.42, 14.798], [4.634, 3.829, 15.2], [7.614, 6.234, 13.702], [3.152, 5.64, 13.68], [8.186, 0.386, 14.158], [4.471, 5.644, 13.532], [9.6, 0.034, 16.857]]}, "structure_after_r2SCAN": {"cell_angstrom": [10.5, 10.5, 28.0], "elements": "O Si O Si O O O O O O Si O Si O O O O Si O Si O O O Si O O Si O O O O Si Si Si O O Si O Si O O O O O O O Si Si Si O Si O Si Si O Si O O O O Si O Si Si O O O O O O Si O O Hf O O O O O O O Hf O O Hf O O Hf Hf Hf Hf O O O O O Hf O O O O O Hf O Hf Hf Hf O Hf O Hf Hf O O O Hf O Hf Hf O O O O Hf O O O O O O Hf O O Hf O O Hf O O Hf Hf O O O Pa O Pa O O B O O O O B O", "tags": "100011000101101101011011100110011111000111001110001001111000010000000100112112122211122211122211212112212121122112112112212212222112221121122211111111111111", "positions_angstrom": [[0.805, 3.201, 10.364], [8.499, 0.38, 6.474], [6.005, 5.307, 8.067], [9.253, 5.872, 7.009], [6.029, 2.593, 11.674], [7.143, 3.682, 9.645], [2.183, 1.842, 8.255], [8.112, 10.235, 7.917], [0.698, 2.908, 6.335], [6.404, 9.13, 9.682], [9.8, 2.844, 7.182], [9.468, 5.122, 10.235], [0.993, 1.864, 9.398], [5.594, 0.103, 7.448], [3.381, 3.338, 12.204], [10.284, 0.306, 12.498], [1.512, 9.627, 7.924], [7.124, 8.54, 11.029], [10.091, 1.973, 8.518], [9.32, 6.692, 9.865], [4.615, 4.147, 10.079], [7.318, 10.379, 5.462], [6.849, 1.104, 9.697], [4.837, 3.699, 11.634], [8.057, 9.67, 11.747], [7.854, 5.862, 6.177], [1.434, 7.113, 6.16], [1.53, 8.945, 11.99], [2.714, 8.205, 9.877], [1.994, 0.681, 5.895], [9.397, 4.352, 7.548], [1.575, 7.713, 10.948], [1.284, 0.059, 11.941], [1.32, 4.169, 17.931], [5.367, 4.909, 12.646], [6.155, 7.972, 12.224], [5.011, 2.874, 6.259], [5.503, 6.865, 5.959], [4.252, 7.87, 5.967], [8.026, 7.271, 10.62], [1.94, 6.252, 11.493], [1.247, 0.622, 10.389], [9.069, 6.907, 8.273], [4.816, 9.271, 5.251], [0.098, 7.586, 10.28], [5.426, 6.473, 14.354], [7.249, 2.378, 10.587], [2.5, 8.381, 8.315], [2.096, 2.129, 6.651], [8.59, 2.023, 6.452], [6.601, 7.464, 13.715], [5.71, 4.23, 5.678], [5.738, 3.947, 8.943], [9.879, 3.77, 11.028], [8.763, 2.569, 11.133], [9.031, 9.969, 13.007], [10.337, 4.204, 12.499], [1.685, 7.072, 7.78], [0.053, 6.23, 6.041], [9.991, 10.393, 6.168], [1.025, 9.971, 6.394], [2.643, 3.654, 17.144], [6.66, 10.376, 8.63], [6.28, 5.552, 6.466], [3.852, 8.416, 7.434], [5.303, 1.534, 5.377], [3.381, 3.003, 6.225], [5.571, 2.79, 7.804], [1.128, 8.597, 5.565], [5.114, 1.042, 14.045], [5.718, 0.02, 5.825], [2.946, 6.941, 5.474], [7.249, 1.084, 16.037], [6.826, 4.516, 14.8], [6.8, 9.376, 20.945], [5.092, 2.166, 17.851], [10.692, 3.02, 18.005], [6.798, 4.129, 20.947], [2.951, 0.909, 16.196], [8.551, 3.803, 22.758], [8.55, 9.054, 22.758], [5.048, 5.243, 21.24], [8.284, 2.416, 18.165], [1.614, 5.156, 19.14], [6.815, 1.035, 18.084], [10.299, 9.377, 20.942], [1.557, 1.36, 22.705], [8.549, 10.492, 21.232], [1.762, 4.654, 12.63], [2.285, 5.214, 15.534], [9.569, 6.653, 14.707], [10.302, 1.402, 20.751], [5.051, 1.36, 22.704], [3.296, 4.13, 20.947], [8.936, 5.291, 18.884], [1.398, 0.347, 19.016], [5.05, 10.49, 21.233], [4.69, 5.086, 19.064], [1.547, 3.8, 22.765], [8.395, 0.127, 19.185], [3.425, 8.996, 17.717], [6.799, 6.653, 20.755], [3.299, 7.906, 22.337], [9.449, 7.633, 16.409], [3.299, 2.654, 22.332], [4.786, 4.131, 17.412], [10.3, 2.656, 22.333], [1.972, 3.548, 14.437], [10.056, 1.077, 18.519], [1.545, 9.054, 22.759], [1.549, 5.241, 21.24], [10.235, 6.956, 18.553], [7.432, 2.728, 14.287], [3.302, 1.407, 20.745], [3.569, 6.019, 16.809], [3.389, 7.006, 18.594], [5.045, 3.801, 22.761], [6.827, 8.503, 19.052], [8.424, 9.512, 15.926], [10.302, 4.126, 20.946], [8.542, 1.364, 22.702], [1.475, 7.738, 18.676], [1.555, 6.613, 22.709], [1.548, 10.493, 21.232], [8.709, 8.006, 19.002], [3.304, 6.656, 20.753], [3.298, 9.381, 20.95], [10.299, 6.652, 20.755], [8.551, 6.612, 22.71], [6.776, 4.44, 16.84], [8.813, 4.135, 17.385], [6.798, 1.403, 20.746], [5.05, 9.05, 22.758], [6.8, 7.904, 22.337], [2.323, 0.814, 12.876], [0.893, 6.026, 14.244], [10.3, 7.909, 22.334], [7.035, 9.525, 17.334], [5.266, 7.536, 18.676], [6.797, 2.655, 22.33], [8.551, 5.242, 21.238], [5.05, 6.61, 22.714], [5.377, 10.34, 19.107], [0.589, 5.25, 16.876], [3.514, 1.904, 14.351], [6.962, 8.556, 14.779], [3.374, 0.383, 18.124], [8.807, 4.892, 15.465], [9.443, 8.667, 13.907], [7.557, 1.472, 14.778], [4.82, 3.91, 15.214], [7.774, 6.285, 13.672], [3.308, 5.706, 13.726], [8.286, 0.424, 14.132], [4.629, 5.666, 13.567], [9.811, 0.141, 16.82]]}, "run_times": ["melt and quench of 2 cells with the learned potential PET-MAD, 64 runs (156 atoms): 2,902 to 4,770 s each on 4 vCPUs (AMD EPYC).", "r²SCAN relaxation, 127 runs (156 atoms): 248 to 3,036 s each on 16 vCPUs (AMD EPYC, Intel Xeon).", "HSE06 single point, 4 runs (156 atoms): 382 to 562 s each on 16 vCPUs (AMD EPYC)."]}